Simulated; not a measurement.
{"formula": "Mg2CuAu3", "space_group": "Cmmm", "property": "electric field gradients and quadrupole couplings", "method": {"name": "r²SCAN", "program": "dft", "known_error": "These runs use's own PAW data, which differ from the ground state's."}, "notes": ["The gradients are for atoms at rest. Vzz is the tensor's principal value of largest size. A coupling is the size of eQVzz/h, for the isotope's tabulated quadrupole moment Q (Stone, IAEA, INDC(NDS)-0833, 2021). A site's number counts its element's sites in the structure's order.", "Spin–orbit coupling is left out, which can move the gradients at and beside Au. In our tests it moved some heavy elements' by next to nothing, and Bi's in Bi₂Se₃ by over half."], "caution": "Some of these results are doubtful; see the notes after them.", "values": {"sites": {"Mg1": {"Vzz_1e21_V_per_m2": 0.42, "asymmetry": 0.68, "isotope": "25Mg", "quadrupole_coupling_size_MHz": 2.02, "highest_NQR_line_MHz": 0.563}, "Mg2": {"Vzz_1e21_V_per_m2": -0.1, "asymmetry": 0.48, "isotope": "25Mg", "quadrupole_coupling_size_MHz": 0.503, "highest_NQR_line_MHz": 0.145}, "Mg3": {"Vzz_1e21_V_per_m2": -0.23, "asymmetry": 0.89, "isotope": "25Mg", "quadrupole_coupling_size_MHz": 1.11, "highest_NQR_line_MHz": 0.299}, "Cu": {"Vzz_1e21_V_per_m2": null}, "Au1": {"Vzz_1e21_V_per_m2": 8.68, "asymmetry": 0.1, "Vzz_axis": "along a", "isotope": "197Au", "quadrupole_coupling_size_MHz": 115, "highest_NQR_line_MHz": 57.5}, "Au2": {"Vzz_1e21_V_per_m2": 5.29, "asymmetry": 0.49, "Vzz_axis": "towards a neighbouring Mg", "isotope": "197Au", "quadrupole_coupling_size_MHz": 70.0, "highest_NQR_line_MHz": 36.3}}}, "structure": {"cell": {"a": 4.529, "b": 13.603, "c": 6.381}, "sites": [["Mg", "2a", 0, 0, 0], ["Mg", "2d", 0, 0, 0.5], ["Mg", "4i", 0, 0.3349, 0], ["Cu", "4j", 0, 0.3397, 0.5], ["Au", "4l", 0, 0.5, 0.2529], ["Au", "8n", 0, 0.1729, 0.2652]], "relaxed_in": "r²SCAN", "starting_structure": "a calculated one from the Alexandria database"}, "ground_state": {"method": "r²SCAN", "program": "dft", "energy_above_hull_meV_per_atom": 19, "magnetic_order": "none"}, "notes_on_the_results": {"notes": ["In 10²¹ V/m², Vzz comes out as +0.2 (asymmetry 0.02) at Cu. That isn't given as a value, since it changes much with the k-points.", "By Löwdin's projections in the DFT code, Au1's d orbitals hold 9.82 electrons, and dxy + dx²−y² − (dxz + dyz)/2 − dz² is 0.00, with z along the axis of Vzz; Au2's d orbitals hold 9.81 electrons, and dxy + dx²−y² − (dxz + dyz)/2 − dz² is 0.00, with z along the axis of Vzz. These counts move charge from anions to cations, so they compare only between sites with like neighbours, and to about 0.03 electron. A positive imbalance makes Vzz more positive, but uneven p orbitals, which aren't counted, often outweigh it.", "The gradient at Au1 and Au2 is less sure than the known error says. Those of linear gold(I) were 11 to 38% too small, and those of square-planar gold(III) up to 1.9 mm/s off, most of all where the measured one is near zero.", "At Mg1, Mg2 and Mg3, a coarser mesh of k-points may change the gradient by up to a quarter, or by 0.04 × 10²¹ V/m² where it is small.", "Where the asymmetry is near 1, Vzz's sign and axis say little."]}, "run_times": {"this_property": ["r²SCAN single point with electric field gradients (12 atoms, 960 k-points): 78 s on 4 vCPUs (Intel Xeon).", "r²SCAN single point with electric field gradients on a coarser k-mesh as a check (12 atoms, 432 k-points): 47 s on 4 vCPUs (Intel Xeon).", "r²SCAN single point (12 atoms, 432 k-points): 91 s on 4 vCPUs (Intel Xeon).", "Together these used 14 vCPU-minutes."]}}